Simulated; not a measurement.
{"formula": "SrIr2P2", "space_group": "P3_221", "property": "surface energy and band edges", "of": {"face": "(1 0 -1 1)", "termination": "half a plane of SrIr, with P at 0.76 Å beneath it as cut"}, "method": {"name": "r²SCAN on a slab, with HSE06 for the band edges that are marked so", "program": "dft", "known_error": "In our tests on ten faces, ionisation energies were on average 0.4 eV off in HSE06 and 0.8 in r²SCAN, and up to 1.1 and 1.7 too low (MgO), and seven faces' affinities 0.3 and 0.4 eV off on average, and up to 0.9 and 1.2; the surface energy is untested."}, "notes": ["The band edges given are the crystal's own.", "The surface stress is rough: in our test on one face of a metal, it went from 0.8 to 1.9 N/m with the mesh and the thickness.", "The cut leaves half of one plane on each side, and a face that ends in a whole plane can have very different values.", "The slab is bare and stoichiometric. A learned potential (PET-OMat) chose its cut and starting positions, from which r²SCAN relaxed it, with its middle held. A reconstruction may have been missed.", "The remaining notes are on the crystal's structure and ground state.", "The ground state's two gaps alone don't show whether spin–orbit coupling has inverted the bands.", "With spin–orbit coupling a gap in r²SCAN is usually too narrow, unless the bands are inverted, so it needn't be nearer the real one than the gap without."], "caution": "Some of these results are doubtful; see the notes after them.", "values": {"surface_energy_J_per_m2": 1.4, "ionisation_energy_eV": 3.74, "electron_affinity_eV": 3.37, "ionisation_energy_hse06_eV": 3.86, "electron_affinity_hse06_eV": 3.24, "work_function_eV": 3.66, "gap_at_face_eV": 0.0, "tensile_surface_stress_averaged_over_directions_N_per_m": 0.4, "outer_atoms_move_out_from_slab_middle_A": {"Ir": -0.22, "Sr": -0.08}}, "structure": {"cell": {"a": 6.729, "c": 7.11}, "sites": [["Sr", "3a", 0.3997, 0, "2/3"], ["Ir", "3a", 0.8707, 0, "2/3"], ["Ir", "3b", 0.4902, 0, "1/6"], ["P", "6c", 0.1232, 0.7839, 0.0422]], "relaxed_in": "r²SCAN", "starting_structure": "a calculated one from the Materials Project", "slab": {"atoms": 150, "thickness_A": 22.5, "surface_cell": {"a": 6.73, "b": 18.39, "gamma": 90.0}}}, "ground_state": {"method": "r²SCAN", "program": "dft", "energy_above_hull_meV_per_atom": 0, "magnetic_order": "none"}, "notes_on_the_results": {"notes": ["The face has states of its own at the Fermi level. Moments or a larger reconstruction could open a gap and lower the energy.", "The band edges in HSE06 rest on its gap for the crystal, of 0.62 eV. In our tests on eight semiconductors of Ru or Ir, HSE06's gaps were 0.3 eV wider than measured on average, and r²SCAN's were the nearer in six.", "HSE06 was run on a mesh that is coarse for a slab with no gap, so its band edges are less sure.", "The cut breaks 9.7 Ir–P (2.32 to 2.41 Å) and 8.1 Sr–P (3.08 to 3.16 Å) bonds per nm², besides 1.6 Ir–Ir (2.81 Å) contacts, for the two new faces together.", "The values leave out spin–orbit coupling, which takes the crystal's gap from 0.38 to 0.28 eV, and can move both band edges. If it inverts the bands, the real face may have states that cross the gap.", "Another cut of this face gives 1.4 J/m², as the mean of its two sides.", "Another cut of this face gives 1.37 J/m², as the mean of its two sides.", "The remaining notes are on the crystal's structure and ground state.", "In r²SCAN, a gap as narrow as this crystal's is often half the real one, or less."]}, "run_times": {"this_property": ["The learned potential PET-OMat, first guess at the structure, which DFT may not use (15 atoms): 7 s on 4 vCPUs (AMD EPYC).", "The learned potential PET-OMat, screening and relaxations of candidate slabs, 4 runs (at most 128 atoms): from 65 s (1 face) to 6.2 min (13 faces) on 16 vCPUs, summing to 9.8 min.", "r²SCAN single point, 33 runs: from 16 s (30 atoms, 9 k-points, cell with vacuum) to 16 min (150 atoms, 30 k-points, cell with vacuum) on 16 vCPUs (AMD EPYC), summing to 2.0 h.", "r²SCAN single point, 3 runs (15 atoms): from 23 s (5×5×5 k-mesh) to 56 s (120 k-points) on 4 vCPUs (AMD EPYC), summing to 2.2 min.", "r²SCAN relaxation in a fixed cell, 18 runs (cell with vacuum): from 50 s (30 atoms, 16 k-points, 6 steps) to 12 min (150 atoms, 12 k-points, 6 steps) on 16 vCPUs (AMD EPYC), summing to 66 min.", "HSE06 single point with band energies (15 atoms, 4×4×4 k-mesh, bands at 4 k-points): 69 s on 16 vCPUs (AMD EPYC).", "r²SCAN single point with band energies, 2 runs (15 atoms, bands at 1 k-point): 14 s (4×4×4 k-mesh) and 18 s (100 k-points) on 4 vCPUs (AMD EPYC).", "HSE06 single point, 4 runs (cell with vacuum): from 6.2 min (30 atoms, 9 k-points) to 73 min (60 atoms, 6 k-points) on 16 vCPUs (AMD EPYC), summing to 2.0 h.", "HSE06 single point, 2 runs (90 atoms, 6 k-points, cell with vacuum): 55 min to 3.3 h each on 32 vCPUs.", "Together these used 220 vCPU-hours.", "These runs were for 6 cuts of its faces together."]}}